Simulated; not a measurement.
{"formula": "VFeRu", "space_group": "P-3m1", "property": "relaxed structure and formation energy", "method": {"name": "r²SCAN", "program": "dft", "known_error": "On magnetic metals in our tests, it missed measured formation enthalpies by 0.08 eV per atom and volumes by 2% on average. Its competing phases and elements may have used any of our builds. Put on one zero, their energies agreed within 0.13 meV per atom in nine of ten, but about one magnetic run in fifty ended in another state."}, "notes": ["A learned potential took the relaxation's first steps, and DFT finished it. No distortion of lower symmetry was looked for, except any that an order of spins or orbitals brings, so the crystal may be unstable against one.", "The hull is built from a list of measured and predicted phases of these elements, in the same method. Most of those were relaxed by a learned potential and then loosely by DFT, which in a few left the potential's cell as it was.", "In our tests the cohesive energies of 22 transition metals missed by 0.4 eV per atom on average, and a compound carries its elements' errors in proportion.", "The states at the Fermi level are averaged over about 0.1 eV.", "A label such as Fe1 counts that element's sites, in the structure's order.", "The formation energy is relative to bcc V, ferromagnetic bcc Fe and hcp Ru.", "Our list of phases has no other structure of this formula, so none was compared.", "r²SCAN puts the magnetic metals Cr, Fe and Co too low in energy beside many of their compounds, so one that has been made can seem unstable, most of all where that element is among its competing phases. In our tests, the formation energies of CoSb, Co₂P, Zr₂Co, HfCo₂, FeGe, FeSi and Cr₃Si lay about 0.1 to 0.2 eV per atom above measured ones, but those of Pt's alloys with Cr or Fe (CrPt₃, FePt, FePt₃ and Fe₃Pt) lay about as far below.", "r²SCAN can give a metal moments that are too large, or that the real one lacks, and can choose the wrong order."], "values": {"formation_energy_eV_per_atom": -0.199, "energy_above_hull_meV_per_atom": 30, "cohesive_energy_eV_per_atom": 5.41, "band_gap_eV": 0.0, "states_at_fermi_level_per_eV_per_atom": 0.53, "unenhanced_sommerfeld_coefficient_mJ_per_K2_per_mol_of_atoms": 1.26, "density_g_per_cm3": 8.88, "volume_Å3_per_atom": 12.96, "magnetic_order": "ferrimagnetic", "kind_of_order_is_decided_in_this_method": true, "net_moment_μB_per_formula_unit": 2.83, "dimensions_of_bonding": 3, "is_polar": false, "nearest_neighbours_Å": {"V–Ru": 2.49, "Fe–Fe": 2.53}, "neighbours": {"V": "5 Ru (1 at 2.49, 3 at 2.55 and 1 at 2.57 Å), 6 Fe (3 at 2.58 and 3 at 2.95 Å) and 3 V at 2.98 Å", "Fe1": "2 Fe at 2.53 Å, 6 V at 2.58 Å and 6 Ru at 2.92 Å", "Fe2": "2 Fe at 2.53 Å, 6 Ru at 2.59 Å and 6 V at 2.95 Å", "Ru": "5 V (1 at 2.49, 3 at 2.55 and 1 at 2.57 Å), 6 Fe (3 at 2.59 and 3 at 2.92 Å) and 3 Ru at 3.03 Å"}, "lowest_mixture_of_other_formulas": [{"formula": "VFeRu2", "space_group": "Fm-3m", "share_of_atoms": 0.436, "formation_energy_eV_per_atom": -0.219, "structure_is_from": "the Materials Project"}, {"formula": "V5Ru3", "space_group": "Cmmm", "share_of_atoms": 0.308, "formation_energy_eV_per_atom": -0.367, "structure_is_from": "Alexandria"}, {"formula": "VFe7", "space_group": "I4/mmm", "share_of_atoms": 0.256, "formation_energy_eV_per_atom": -0.08, "structure_is_from": "our own calculations"}], "energy_above_that_mixture_meV_per_atom": 30}, "structure": {"cell": {"a": 4.21, "c": 5.065}, "sites": [["V", "2d", "1/3", "2/3", 0.171], ["Fe", "1a", 0, 0, 0], ["Fe", "1b", 0, 0, 0.5], ["Ru", "2d", "1/3", "2/3", 0.679]], "relaxed_in": "r²SCAN", "before_relaxation": {"source": "a calculated one from the Alexandria database", "space_group": "P-3m1", "cell": {"a": 4.218, "c": 5.08}, "sites": [["V", "2d", "1/3", "2/3", 0.1698], ["Fe", "1a", 0, 0, 0], ["Fe", "1b", 0, 0, 0.5], ["Ru", "2d", "1/3", "2/3", 0.6786]]}}, "run_times": {"relaxation_and_ground_state": ["The learned potential PET-OMat, first guess at the structure, which DFT may not use (6 atoms): 13 s on 4 vCPUs (AMD EPYC).", "r²SCAN single point (6 atoms, 144 k-points, spin-polarised): 14 s on 4 vCPUs (AMD EPYC).", "r²SCAN relaxation, 4 runs (spin-polarised): from 10 s (6 atoms, 486 k-points, 5 steps) to 72 s (12 atoms, 252 k-points, 7 steps) on 16 vCPUs (AMD EPYC), summing to 2.7 min.", "r²SCAN single point, 7 runs (6 atoms): from 9 s (800 k-points, light settings) to 22 s (1,152 k-points, spin-polarised) on 4 vCPUs (AMD EPYC), summing to 1.8 min.", "r²SCAN single point, 9 runs (spin-polarised): from 10 s (12 atoms, 400 k-points, light settings) to 79 s (24 atoms, 280 k-points) on 16 vCPUs, summing to 4.2 min.", "r²SCAN single point with band energies (6 atoms, 1,152 k-points, bands at 330 k-points, spin-polarised): 14 s on 16 vCPUs (AMD EPYC).", "Together these used 2.0 vCPU-hours."]}}